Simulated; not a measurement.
{"subject": "Segregation of O to the coincidence interface of Ru(0001) with Ti-terminated TiN(111)", "series": ["Guests at the coincidence interface of Ru(0001) with Ti-terminated TiN(111), in which the guest changes", "O at the interfaces of Ru (hcp), in which the other material or the faces that meet changes"], "method": "Plane-wave PAW r²SCAN, at a cutoff of 540 eV, with no spin–orbit coupling, zero-point energy or entropy. The periodic cell has 187 sites and one guest for every 1.01 nm² of the interface, 10.8 Å from its images. Its size is fixed, and its second interface, whose atoms are held, is 12.9 Å away across the Ru. The learned potential PET-MAD proposed forms at the interface from 72 starts. r²SCAN relaxed 7 of those forms, mostly the likeliest to be lowest. The perfect crystal, in a cell of 96 sites, was searched likewise. The starts had the guest both on sites and in holes, and an atom that it replaces goes to the perfect crystal. A guest beside a vacancy wasn't tried, and a large one may lie lower there. Nor was it tried on the sites of the TiN or inside that, where it may lie lower. Relaxations ran to 0.015 eV/Å, looser than the program's default, on 4 k-points with a Gaussian smearing of 0.25 eV. Each energy is a single point on 25 k-points, at a smearing of 0.15 eV, with a search for lower electronic states, extrapolated to no smearing. In those the program solves a few k-points and interpolates to the rest, which isn't its default, and the search's trials take a coarser mesh. The other cells' meshes are about as dense. The other methods are such single points on r²SCAN's lowest structures, scaled to their own volume of Ru: PBEsol (510 eV, lengths × 0.9954) and RPBE (510 eV, lengths × 1.0116). Neighbours are an element's atoms up to 1.25 times as far as its nearest. A segregation energy is a form's energy less that of the guest's lowest form in the perfect crystal, so a negative one means that the interface binds it. Whether the guest would dissolve or precipitate isn't tested.", "known_errors": "In our tests on 6 cases at interfaces, twice the area moved the lowest segregation energy by 0.04 eV on average (8% of the mean size, and at most 0.11 eV), and the change in the work of separation by 0.07 eV on average (8% of the mean size, and at most 0.18 eV). Harder searches on other potentials found a form over 0.05 eV lower, in the bulk or at the interface, in none of 20 random cases, and on the faces in 4 of 20. None of those tests had a compound wire or SiO2. ", "lab_check": "Too few measurements could be compared to pass or fail our segregation energies at interfaces. Against the only one, a loosely measured enthalpy at Al's interface with Al₂O₃, r²SCAN bound the guest too weakly, by 57% of the measured size.", "clean_interface": {"method": "r²SCAN", "surface_cells_of_wire_and_partner": [16, 13], "angle_between_their_shortest_lattice_vectors_deg": 13.9, "wire_strain_percent": 0, "partner_principal_strains_percent": [0.3, 0.3], "wire_thickness_A": 12.9, "partner_thickness_A": 9.5, "wire_atoms_in_a_full_layer": 16, "wire_atoms_added_at_the_interface": 0, "wires_outer_layers": [{"atoms": 16, "spacing_from_the_partners_first_layer_A": 2.24}], "pairs_across_the_interface": {"Ru-N": {"shortest_A": 3.45}, "Ru-Ti": {"shortest_A": 2.41, "within_3.67_A": {"pairs_per_nm2": 53.3, "mean_A": 2.99}}}, "work_of_separation_J_m2": 5.19, "work_of_parting_one_layer_within_the_wire_J_m2": 4.95, "found_by": "learned potentials' searches over translations and the number of the wire's atoms, with the lowest forms relaxed in r²SCAN. The orientation and termination were chosen, and the interface was kept sharp."}, "in_the_perfect_crystal": [{"form": "interstitial", "r²SCAN": {"nearest_site_of_the_clean_cell_A": 1.49, "guest_to_neighbours_A": {"Ru": [1.87, 1.9, 1.91, 1.91]}, "guest_Voronoi_volume_A3": 9.8, "largest_move_of_the_host_A": 0.38, "guest_Bader_charge_e": -0.98}}, {"form": "in place of Ru", "r²SCAN": {"site_without_the_guest": {"neighbours": "12 Ru at a mean 2.67 Å", "Voronoi_volume_A3": 13.5}, "guest_off_that_site_A": 1.0, "guest_to_neighbours_A": {"Ru": [1.97, 1.97, 1.97]}, "guest_Voronoi_volume_A3": 13.0, "largest_move_of_the_host_A": 0.05, "guest_Bader_charge_e": -0.89, "above_the_lowest_eV": 0.29}}], "at_the_interface": [{"form": "interstitial, 0.2 Å from the plane, towards the TiN", "such_places_per_nm2": 0.99, "r²SCAN": {"nearest_site_of_the_clean_cell_A": 2.01, "guest_to_neighbours_A": {"Ti": [2.02, 2.02, 2.02], "Ru": [2.21, 2.22, 2.22], "N": [2.7, 2.7, 2.7]}, "guest_Voronoi_volume_A3": 9.8, "largest_move_of_the_host_A": 0.12, "guest_Bader_charge_e": -1.24, "segregation_energy_eV": -3.74}}, {"form": "interstitial, 0.3 Å from the plane, towards the TiN", "such_places_per_nm2": 2.96, "r²SCAN": {"nearest_site_of_the_clean_cell_A": 1.87, "guest_to_neighbours_A": {"Ti": [1.95, 1.97, 2.0], "Ru": [2.05, 2.13], "N": [2.57, 2.67, 2.69]}, "guest_Voronoi_volume_A3": 9.3, "largest_move_of_the_host_A": 0.18, "guest_Bader_charge_e": -1.23, "segregation_energy_eV": -3.33}}, {"form": "interstitial, on the plane", "such_places_per_nm2": 2.96, "r²SCAN": {"nearest_site_of_the_clean_cell_A": 1.78, "guest_to_neighbours_A": {"Ti": [1.99, 2.07, 2.11], "Ru": [2.01, 2.1, 2.22], "N": [2.74, 2.76, 2.84]}, "guest_Voronoi_volume_A3": 9.0, "largest_move_of_the_host_A": 0.24, "guest_Bader_charge_e": -1.24, "segregation_energy_eV": -3.25}}, {"form": "interstitial, 0.5 Å from the plane, towards the TiN", "such_places_per_nm2": 2.96, "r²SCAN": {"nearest_site_of_the_clean_cell_A": 1.63, "guest_to_neighbours_A": {"Ti": [1.87, 1.89, 1.92], "Ru": [1.92], "N": [2.51, 2.52, 2.57]}, "guest_Voronoi_volume_A3": 9.5, "largest_move_of_the_host_A": 0.29, "guest_Bader_charge_e": -1.21, "segregation_energy_eV": -3.18}}, {"form": "interstitial, 0.5 Å from the plane, towards the TiN", "such_places_per_nm2": 2.96, "r²SCAN": {"nearest_site_of_the_clean_cell_A": 1.7, "guest_to_neighbours_A": {"Ti": [1.9, 1.91, 1.94], "Ru": [1.97], "N": [2.53, 2.57, 2.61]}, "guest_Voronoi_volume_A3": 9.6, "largest_move_of_the_host_A": 0.27, "guest_Bader_charge_e": -1.22, "segregation_energy_eV": -3.11}}, {"form": "interstitial, on the plane", "such_places_per_nm2": 2.96, "r²SCAN": {"nearest_site_of_the_clean_cell_A": 1.82, "guest_to_neighbours_A": {"Ti": [1.99, 2.09, 2.1], "Ru": [2.05, 2.07, 2.22], "N": [2.38]}, "guest_Voronoi_volume_A3": 9.4, "largest_move_of_the_host_A": 0.25, "guest_Bader_charge_e": -1.22, "segregation_energy_eV": -3.03}}], "lowest_form": {"segregation_energy_eV": {"r²SCAN": -3.74, "PBEsol": -3.73, "RPBE": -3.43}, "agreement": "The methods agree on the sign. In r²SCAN, PBEsol and RPBE the interface binds the guest. They span 0.31 eV, or 8% of the largest."}, "cohesion": {"method": "The cell is parted between its two materials by 13 Å of vacuum, with a dipole correction, and relaxed. The change in the work of separation is the guest's energy on the faces less that in its lowest form at the interface (Rice and Wang's measure), so a positive one strengthens it and a negative one embrittles it. This is ideal brittle parting, with no plasticity, and it matters only as far as the guest gathers there. r²SCAN relaxed 3 of the potential's forms on the faces. The two materials stay joined at the cell's second interface.", "lab_check": "This sort missed its lab check, of the sign of a guest's effect on adhesion. With the guest in the lowest form that counted on either face, r²SCAN (in some cases r²SCAN+rVV10) had the right sign in 12 of 13 cases where it lowers a measured adhesion, and in 6 of 11 where it raises one (3 of 11 before we found values on oxides' faces unsound, and stopped counting them). With the guest kept on the wire's face those were 9 of 13 and 9 of 11. Most of the measurements are loose, and a bare face can be far more reactive than a real one.", "doubts": ["Some of these results are doubtful; see the notes after them."], "with_the_guest_on_the_face_of_the_wire": {"form": "added, 1.1 Å beyond the outermost plane of the face of Ru", "r²SCAN": {"guest_to_neighbours_A": {"Ru": [1.99, 1.99, 1.99]}, "largest_move_of_the_host_A": 0.12, "guest_Bader_charge_e": -0.92, "change_in_work_function_eV": 0.05, "segregation_energy_eV": -4.32}, "change_in_work_of_separation_eV_per_guest": {"r²SCAN": -0.58, "PBEsol": -0.73, "RPBE": -0.83}, "at_this_coverage": {"r²SCAN": {"J_m2": -0.09, "percent_of_the_clean_work": -1.8}}, "agreement": "The methods agree on the sign. In r²SCAN, PBEsol and RPBE it lowers the work of this parting, which isn't the easiest. They span 0.25 eV, or 30% of the largest."}, "with_the_guest_on_the_face_of_the_other_material": {"form": "added, 1.1 Å beyond the outermost plane of the face of TiN", "r²SCAN": {"guest_to_neighbours_A": {"Ti": [1.97, 1.97, 1.97]}, "largest_move_of_the_host_A": 0.1, "guest_Bader_charge_e": -1.28, "change_in_work_function_eV": -0.02, "segregation_energy_eV": -6.81}, "change_in_work_of_separation_eV_per_guest": {"r²SCAN": -3.07, "PBEsol": -3.05, "RPBE": -3.2}, "at_this_coverage": {"r²SCAN": {"J_m2": -0.49, "percent_of_the_clean_work": -9.4}}, "agreement": "The methods agree on the sign. In r²SCAN, PBEsol and RPBE it lowers the work of separation of the interface. They span 0.15 eV, or 5% of the largest."}, "notes_on_the_results": {"doubts": ["In r²SCAN, PBEsol and RPBE, on the faces, the cell without the guest is magnetic, and the guest can change its moments.", "The clean Ru parts more easily within itself, so this isn't where the joint would break, and its own atoms may also gain by staying on the other face."]}}, "structure": {"about": "The lowest form at the interface, relaxed in r²SCAN, in Å, from the guest outwards. The interface is normal to z.", "cell": [[10.817, 0.0, 0.0], [-5.409, 9.368, 0.0], [5.409, -3.123, 22.366]], "atoms": "O 0.00 0.00 0.00; Ti -1.24 -1.31 0.90; Ti -0.51 1.73 0.90; Ti 1.76 -0.43 0.90; Ru 1.38 -0.84 -1.51; Ru -1.43 -0.77 -1.51; Ru 0.03 1.63 -1.51; N -1.69 0.45 2.06; N 0.46 -1.69 2.06; N 1.23 1.24 2.06; Ti 0.00 0.00 3.27; Ru 2.72 1.46 -1.33; Ru -0.11 -3.09 -1.33; Ru -2.64 1.64 -1.33; Ti -3.37 0.94 0.90; Ti 0.87 -3.39 0.90; Ti 2.50 2.45 0.90; Ru -0.03 -1.58 -3.55; Ru 1.37 0.77 -3.55; Ru -1.36 0.81 -3.55; N -2.50 -2.43 2.09; N -0.85 3.38 2.09; N 3.35 -0.95 2.09; Ru 2.67 -3.10 -1.33; Ru 1.35 3.87 -1.34; Ru -4.04 -0.76 -1.34; Ru 4.04 -0.86 -1.33; Ru -2.78 -3.07 -1.33; Ru -1.28 3.94 -1.33; Ti -2.09 2.17 3.28; Ti -0.83 -2.89 3.28; Ti 2.92 0.73 3.28; Ti -2.92 -0.73 3.28; Ti 2.09 -2.17 3.28; Ti 0.83 2.90 3.28; Ti -2.05 -4.12 0.89; Ti -2.54 3.84 0.89; Ti 4.60 0.28 0.88; Ti 3.77 -2.64 0.93; Ru 2.71 -1.58 -3.51; Ru -2.73 -1.56 -3.50; Ru 0.01 3.14 -3.51; N -1.25 -1.20 4.50; N -0.42 1.68 4.50; N 1.67 -0.48 4.50; N -3.76 2.62 2.07; N -0.39 -4.57 2.07; N 4.15 1.94 2.07; N -4.60 -0.26 2.09; N 2.07 4.11 2.09; N 2.53 -3.85 2.09; Ru 1.32 -3.90 -3.47; Ru 2.71 3.10 -3.48; Ru -4.04 0.81 -3.47; Ru 4.08 0.78 -3.47; Ru -1.38 -3.92 -3.47; Ru -2.72 3.15 -3.48; N 0.84 -3.37 4.51; N -3.34 0.96 4.51; N 2.50 2.41 4.51; Ru -5.38 1.57 -1.31; Ru -4.08 3.94 -1.31; Ru 1.35 -0.79 -5.63; Ru -1.37 -0.77 -5.63; Ru 0.01 1.57 -5.63; Ti 0.43 -1.68 5.75; Ti -1.67 0.47 5.75; Ti 1.24 1.21 5.75; Ti 4.98 -1.44 3.28; Ti 1.26 -5.05 3.28; Ti -5.01 1.43 3.28; Ti 3.74 3.62 3.28; Ti -5.41 3.12 0.90; Ru 5.40 -3.12 -1.35; Ru 2.73 1.56 -5.60; Ru -0.02 -3.14 -5.60; Ru -2.72 1.59 -5.60; N -2.07 -4.08 4.53; N 4.57 0.24 4.53; N -2.50 3.84 4.53; N 3.75 -2.64 4.54; N 5.41 -3.12 2.11; Ru 4.04 -3.89 -3.47; Ru 5.41 -1.55 -3.47; Ti 3.32 -0.96 5.77; Ti -2.49 -2.39 5.77; Ti -0.83 3.36 5.77; Ti 4.17 -4.33 3.28; N 0.00 0.00 6.92; Ru 2.69 -3.13 -5.60; Ru 4.06 -0.78 -5.60; Ru 1.36 3.91 -5.60; Ru -4.07 -0.77 -5.60; Ru -2.72 -3.13 -5.60; Ru -1.36 3.92 -5.60; Ti 6.65 -1.95 0.93; Ru -5.41 3.12 -3.44; Ti -0.40 -4.55 5.76; Ti -3.74 2.62 5.76; Ti 4.14 1.93 5.76; Ti 2.50 -3.86 5.76; N -0.81 -2.86 6.94; N 2.88 0.73 6.94; N -2.07 2.13 6.94; N 2.06 -2.17 6.95; N -2.91 -0.70 6.95; N 0.85 2.87 6.95; Ti 5.81 -4.78 0.93; N -5.41 3.12 4.52; Ru -0.01 -1.57 -7.74; Ru 1.36 0.78 -7.74; Ru -1.36 0.80 -7.74; Ru -6.79 3.87 -1.31; Ru -5.41 1.57 -5.59; Ru -4.07 3.91 -5.59; Ti 1.63 -0.48 8.10; Ti -1.24 -1.17 8.10; Ti -0.40 1.66 8.10; N 6.65 -1.92 4.54; Ru 2.71 -1.58 -7.75; Ru 0.01 3.14 -7.75; Ru -2.73 -1.56 -7.75; Ru 5.40 -3.12 -5.59; Ti 6.23 -0.24 5.76; Ti 5.41 -3.12 5.79; Ru 6.75 -3.91 -3.47; Ti 7.08 -3.59 3.28; N 4.94 -1.45 7.00; N 1.26 -5.07 6.97; N -5.02 1.44 6.97; N 3.76 3.63 6.97; Ru -2.70 3.13 -7.76; Ru -4.07 0.79 -7.76; N 5.83 -4.80 4.54; Ti 0.81 -3.40 8.15; Ti 2.54 2.41 8.15; Ti -3.35 1.00 8.15; N 4.19 -4.36 7.00; Ti 3.66 -2.71 8.13; Ti 4.53 0.26 8.14; Ru -1.35 5.46 -7.76; Ru -5.42 -1.57 -7.76; Ru -6.76 3.90 -5.59; Ru -1.38 -0.76 -9.82; Ru 1.35 -0.81 -9.82; Ru 0.02 1.58 -9.82; Ru -5.41 3.12 -7.76; Ti -5.41 3.12 8.13; Ti 2.92 -5.57 8.14; Ru -4.06 5.46 -7.76; Ru -6.76 0.77 -7.76; Ru -0.01 -3.12 -9.85; Ru 2.71 1.56 -9.85; Ru -2.70 1.57 -9.85; Ru 0.00 0.00 10.37; N 7.09 -3.56 7.00; Ti 6.63 -1.82 8.13; Ru 1.36 -2.27 10.36; Ru 1.28 2.31 10.36; Ru -2.64 -0.04 10.36; Ru 4.04 -0.80 -9.87; Ru -2.72 -3.09 -9.87; Ru -1.32 3.90 -9.87; Ru -1.37 -2.36 10.35; Ru 2.73 -0.01 10.35; Ru -1.36 2.37 10.35; Ru 2.71 -3.15 -9.88; Ru -4.08 -0.77 -9.88; Ru 1.37 3.92 -9.88; Ti 7.50 -5.27 5.76; Ti 5.93 -4.84 8.13; Ru -0.05 -4.69 10.33; Ru 4.08 2.30 10.33; Ru -4.04 2.39 10.33; Ru -4.05 3.90 -9.88; Ru -5.42 1.56 -9.88; Ru 4.10 -2.29 10.46; Ru 2.68 -4.57 10.36; Ru -8.11 3.13 -7.76; Ru -6.77 5.46 -7.76; Ru 5.41 -3.12 -9.90; Ru 5.52 -0.03 10.36; Ru -6.76 3.92 -9.88; Ti 8.78 -4.05 8.14; Ru 5.34 -4.67 10.46; Ru 6.78 -2.40 10.46; Ru -9.47 5.47 -7.76; Ru 8.03 -4.76 10.36"}, "run_times": ["relaxations with the learned potential PET-MAD, which propose the guest's sites, 3 runs (96 to 187 atoms): 58 to 435 s each on 16 vCPUs (AMD EPYC, Intel Xeon).", "r²SCAN relaxation, 4 runs (96 to 97 atoms): 108 to 380 s each on 8 vCPUs (AMD EPYC).", "r²SCAN single point, with a search for lower electronic states, in the DFT code (96 atoms): 428 s on 16 vCPUs (AMD EPYC).", "r²SCAN single point, with a search for lower electronic states, in the DFT code, 2 runs (97 to 188 atoms): 39 to 87 s each on one H100.", "r²SCAN single point, with a search for lower electronic states, in the DFT code, 10 runs (96 to 188 atoms): 32 to 135 s each on one H200.", "PBEsol stresses of the perfect crystal, for its lattice, in the DFT code (2 atoms): 13 s on 16 vCPUs (AMD EPYC).", "PBEsol single point, with a search for lower electronic states, in the DFT code, 2 runs (96 to 97 atoms): 361 to 550 s each on 8 vCPUs (AMD EPYC).", "RPBE stresses of the perfect crystal, for its lattice, in the DFT code (2 atoms): 13 s on 16 vCPUs (AMD EPYC).", "RPBE single point, with a search for lower electronic states, in the DFT code, 2 runs (96 to 97 atoms): 391 to 549 s each on 8 vCPUs (AMD EPYC).", "r²SCAN relaxation, 8 runs (187 to 188 atoms): 14 to 55 s each on one H200.", "r²SCAN relaxation, 6 runs (187 to 188 atoms): 17 to 62 s each on one H100.", "PBEsol single point, with a search for lower electronic states, in the DFT code (188 atoms): 76 s on one H100.", "PBEsol single point, with a search for lower electronic states, in the DFT code, 4 runs (187 to 188 atoms): 46 to 114 s each on one H200.", "RPBE single point, with a search for lower electronic states, in the DFT code, 4 runs (187 to 188 atoms): 41 to 83 s each on one H200.", "RPBE single point, with a search for lower electronic states, in the DFT code (188 atoms): 115 s on one H100."]}